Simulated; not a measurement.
{"property": "core-level binding energies and their shifts (XPS)", "surface": "bare NiAl(110)", "species": "Br (bromine atom), adsorbed whole. It is bonded to 1 Al and 2 Ni of the surface, in a hollow with no atom of the next layer beneath it.", "structure_from": "r²SCAN+rVV10 in our DFT code relaxed it, after a search with a learned potential. It's the lowest structure found in which the adsorbate stays whole, and its reactions, which may lead lower, weren't searched for. In that functional it lies at -3.09 eV from the clean slab and the free adsorbate.", "series": ["Core levels after adsorption of single atoms on bare NiAl(110), changing the element", "Core levels after adsorption of Br on bare silicides and aluminides, changing the compound"], "slab": "The slab was cut from the bulk crystal, with 4 atomic layers. The lowest 2 are held at the bulk's places. Here its cell has 32 Ni, 32 Al and Br in all, on 0.92 nm², which makes 1.08 of the added species per nm².", "definition": "A binding energy is the energy that takes one electron out of that atom's core shell, with the other electrons relaxed and the nuclei held, as in the main line of an X-ray photoelectron spectrum (XPS). It counts from the Fermi level. For a shift from a gas, the clean face's work function is added. A shift is this line less the other, so that a positive one is a higher binding energy. Its initial-state part is the change in the depth of the shell's Kohn–Sham level without a hole, and its final-state part is the rest, which is negative where the hole is better screened. Satellites, multiplets and vibrations are left out.", "method": "Plane-wave PAW DFT in VASP 6.6.1, in r²SCAN, RPBE and PBEsol, all on that one structure, with a cutoff of 450 eV, real-space projectors, Gaussian smearing of 0.15 eV, a Γ-centred 3×3 mesh, and the Coulomb kernel cut off across the vacuum. The PAW files are Ni, Al_GW and Br_GW. Each energy is the difference of two self-consistent total energies, with and without the hole (ΔSCF). The hole is spherical and has no spin, and the rest of the core is frozen. The runs have no spin. The electron goes to the Fermi level. Our own classical correction, for a charge and its mirror image with the calculated dipole, takes out the repulsion of the hole's periodic images. Charges are Bader's, from critic2, and count the hole's own. They're only a rough guide to a shift, since a hole makes its atom's basin swell, and the border between two atoms of one element moves easily. So a species' gain of Bader electrons overstates what the hole draws from the slab, most of all where its atom is bonded to the surface. A bond here is a distance within about 0.4 Å of the sum of two covalent radii.", "scale": "The calculation gives only differences, so each functional is made to match one measured line of each element, which no shift depends on: Br 3d5/2 at 77.36 eV in HBr gas (as given by Beach, 1985); Ni 2p3/2 at 852.8 eV from the Fermi level in NiAl (as given by Hsu et al., 1988); Al 2p3/2 at 72.7 eV from the Fermi level in aluminium (as given by Preobrajenski et al., 2021).", "known_errors": "Our lab check was on faces of metals, clean and with atoms or small molecules. r²SCAN missed 19 measured shifts of the substrate's own top atoms by 0.07 eV on average, or 20% of their mean size (RPBE by 0.06 eV and PBEsol by 0.06 eV), and by 0.1 at most, and had the right sign in 15 of the 15 of 0.2 eV or more. It missed 34 binding energies by 0.20 eV on average, or 0.05% (RPBE by 0.26 eV and PBEsol by 0.27 eV), and by 0.7 at most. In a change of those from one species or surface to another it missed by 0.29 eV, or 23% of the changes' mean size. That met our own marks. It had no case like this one, with such a species on this sort of substrate, so these values' errors may be larger. The scale of Al is set in a metallic crystal, and carries over to other materials less well. On such scales r²SCAN's binding energies of gases were off from measurements by -0.1 to +0.1 eV for Sn, -1.2 to -0.3 eV for Ti, -1.1 to -0.3 eV for Cr, +0.3 to +0.4 eV for Fe and +0.2 to +0.9 eV for Co (at most 0.3%), and no other element was tested. A distance between such a line and another element's has that error too, and shifts between like compounds should be surer. On the molecules by which we chose the PAW files, r²SCAN's shifts differed on average from those of all-electron PySCF, whose whole core relaxes, by 0.08 eV for Br (3%; 4 molecules; 0.01 eV in the final-state part alone), 0.08 eV for Ni (8%; 3 molecules; 0.23 eV in the final-state part alone) and 0.15 eV for Al (6%; 6 molecules; 0.09 eV in the final-state part alone). In tests on Al, Cu or Ru, a line moved by 0.02 eV on average and 0.07 at most with the holes twice as far apart, at the same coverage (6 holes, in PBEsol); by 0.01 eV on average and 0.02 at most with a finer k-mesh (6 holes, in PBEsol); by 0.04 eV on average and 0.14 at most with a cutoff of 600 eV and exact projectors (6 holes, in r²SCAN). At the top of a tall species the holes' distance moved one by 0.11 eV. No thicker slab of a metal was tested. No shift of a surface species from a free molecule was checked against measurements, and such a one also has the error of the face's vacuum level. The lines are for this coverage, and include the field of the species in the other cells. In three PBEsol tests outside metals, a quarter of the coverage moved a line by 0.14 to 0.37 eV, or 14 to 27% of the species' change to the vacuum level. A line also depends on its structure: bonds 0.02 Å shorter moved one molecule's Hf 4f by 0.22 eV.", "substrate": {"about": "Its own lines are of a hole in a supercell of 128 atoms of the bulk crystal, at the slab's calculated lattice. The scales' crystals have lattices of their own, so even a pure metal's line can differ a little from the one that sets its scale.", "binding_energy_eV": {"Ni 2p3/2": {"r²SCAN": 852.87, "RPBE": 852.87, "PBEsol": 852.87}, "Al 2p3/2": {"r²SCAN": 72.42, "RPBE": 72.48, "PBEsol": 72.46}}, "clean_face's_work_function_eV": {"r²SCAN": 4.83, "RPBE": 4.62, "PBEsol": 4.81}, "work_function_with_the_species_in_r²SCAN_eV": 4.72}, "lines": [{"line": "Br 3d5/2", "atom": "Br1", "which_is": "Br, bonded to Al and 2 Ni of the surface", "atoms_like_it_with_itself": 1, "bond_lengths_ang": {"surface Al": [2.53], "surface Ni": [2.55, 2.55]}, "height_over_the_clean_face's_outermost_heavy_atom_ang": 1.9, "binding_energy_eV": {"r²SCAN": 69.22, "RPBE": 69.3, "PBEsol": 69.29}, "shifts": [{"from": "free HBr's Br bonded to H", "eV": {"r²SCAN": -3.32, "RPBE": -3.45, "PBEsol": -3.26}, "initial-state_part_in_r²SCAN_eV": 0.74, "final-state_part_in_r²SCAN_eV": -4.06}], "in_r²SCAN": {"bader_charge_without_and_with_the_hole_e": [-0.61, -0.09], "species'_gain_of_bader_electrons_with_the_hole": 0.49, "correction_for_the_hole's_images_already_included_eV": -0.01}}, {"line": "Ni 2p3/2", "atom": "Ni2", "which_is": "surface Ni bonded to 6 Al and 4 Ni, and to Br of the species", "atoms_like_it_with_itself": 2, "bond_lengths_ang": {"Al": [2.39, 2.42, 2.47, 2.52, 2.53, 2.59], "Ni": [2.78, 2.81, 2.87, 2.88], "species Br": [2.55]}, "height_over_the_clean_face's_outermost_heavy_atom_ang": -0.2, "binding_energy_eV": {"r²SCAN": 852.49, "RPBE": 852.49, "PBEsol": 852.49}, "shifts": [{"from": "the substrate's own line", "eV": {"r²SCAN": -0.39, "RPBE": -0.38, "PBEsol": -0.38}, "initial-state_part_in_r²SCAN_eV": -0.33, "final-state_part_in_r²SCAN_eV": -0.06}], "in_r²SCAN": {"bader_charge_without_and_with_the_hole_e": [-1.41, -0.63], "correction_for_the_hole's_images_already_included_eV": 0.0}}, {"line": "Al 2p3/2", "atom": "Al3", "which_is": "surface Al bonded to 6 Ni and 4 Al, and to Br of the species", "atoms_like_it_with_itself": 1, "bond_lengths_ang": {"Ni": [2.42, 2.42, 2.52, 2.52, 2.59, 2.59], "Al": [2.84, 2.89, 2.89, 2.98], "species Br": [2.53]}, "height_over_the_clean_face's_outermost_heavy_atom_ang": 0.0, "binding_energy_eV": {"r²SCAN": 72.81, "RPBE": 72.84, "PBEsol": 72.84}, "shifts": [{"from": "the substrate's own line", "eV": {"r²SCAN": 0.39, "RPBE": 0.36, "PBEsol": 0.38}, "initial-state_part_in_r²SCAN_eV": 0.54, "final-state_part_in_r²SCAN_eV": -0.15}], "in_r²SCAN": {"bader_charge_without_and_with_the_hole_e": [1.68, 0.17], "correction_for_the_hole's_images_already_included_eV": 0.0}}], "agreement_of_the_functionals": {"shifts_whose_sign_they_agree_on": 3, "shifts_whose_sign_they_disagree_on": 0, "their_mean_span": "0.07 eV, or 5% of the shifts' mean size"}, "clean_face's_top_atoms'_binding_energies_in_r²SCAN_eV": ["Al bonded to 6 Ni and 4 Al, 0.0 Å deep: 72.25", "Ni bonded to 6 Al and 4 Ni, 0.2 Å deep: 852.50", "Al bonded to 8 Ni and 6 Al, 2.1 Å deep: 72.27", "Ni bonded to 8 Al and 6 Ni, 2.1 Å deep: 852.83"], "structure": {"about": "In Å, with z along the outward normal. The atoms with lines are numbered, and the rest of the species and the slab's nearest atoms follow.", "cell_ang": [[11.43, 0.0, 0.0], [-5.715, 8.082, 0.0], [0.0, 0.0, 19.0]], "atoms": ["Br1 0.00 0.00 0.00", "Ni2 -1.44 -0.48 -2.05", "Al3 0.00 1.67 -1.91", "Al -2.86 -0.46 -3.97", "Al 0.00 -0.46 -3.99", "Ni -1.45 3.59 -2.10", "Ni 1.45 3.59 -2.10", "Al -2.88 -2.48 -1.90", "Ni -1.42 1.55 -3.98", "Ni 1.42 1.55 -3.98", "Al -2.89 1.57 -1.92", "Al 0.00 -2.56 -1.96", "Ni 1.44 -0.48 -2.05", "Ni -1.43 -2.47 -4.00", "Al 0.00 3.59 -4.00", "Ni -4.31 -0.46 -2.08", "Al 2.89 1.57 -1.92"]}, "run_times": ["the ground state of a slab in VASP, in PBEsol and then RPBE and then r²SCAN (65 atoms): 805 s on 16 vCPUs (AMD EPYC).", "a core hole of a slab in VASP, in PBEsol and then RPBE and then r²SCAN, 3 runs (65 atoms): 750 to 941 s each on 16 vCPUs (AMD EPYC, Intel Xeon)."]}